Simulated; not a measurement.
{"formula": "K2CuP4O12", "space_group": "Cc", "property": "refractive index and optical absorption", "method": {"name": "r²SCAN by independent particles, moved to HSE06's gap, without excitons, local fields, phonons or spin–orbit coupling", "program": "dft", "known_error": "We have no test on magnets, and in our tests on 54 other crystals with direct gaps over 1.2 eV, it missed the refractive index measured below the gap by 3% on average."}, "notes": ["The onsets share the error of HSE06's gap. In our tests on nine magnetic oxides of copper, HSE06's gap was always wider than the measured one, by 1.4 eV on average.", "The remaining notes are on the crystal's structure and ground state.", "r²SCAN can choose the wrong magnetic order, or give one to a crystal that really has none."], "caution": "Some of these results are doubtful; see the notes after them.", "structure": {"cell": {"a": 10.908, "b": 12.197, "c": 7.946, "beta": 100.23}, "sites": [["K", "4a", 0, 0.1285, 0], ["K", "4a", 0.1964, 0.361, 0.8059], ["Cu", "4a", 0.3636, 0.159, 0.1501], ["P", "4a", 0.0268, 0.1583, 0.48], ["P", "4a", 0.1834, 0.3144, 0.3223], ["P", "4a", 0.2477, 0.0698, 0.7317], ["P", "4a", 0.4799, 0.074, 0.5944], ["O", "4a", -0.0023, 0.353, 0.9519], ["O", "4a", 0.0777, 0.2238, 0.3306], ["O", "4a", 0.0988, 0.4176, 0.2472], ["O", "4a", 0.1458, 0.0877, 0.5621], ["O", "4a", 0.2158, 0.1354, 0.8745], ["O", "4a", 0.2533, 0.2793, 0.1843], ["O", "4a", 0.2524, 0.3438, 0.4929], ["O", "4a", 0.2621, 0.0521, 0.2489], ["O", "4a", 0.3699, 0.1231, 0.6802], ["O", "4a", 0.4326, 0.419, 0.8911], ["O", "4a", 0.4622, 0.0466, 0.0643], ["O", "4a", 0.4957, 0.2645, 0.1131]], "relaxed_in": "r²SCAN", "starting_structure": "a calculated one from the Materials Project"}, "values": {"refractive_index_at_long_wavelengths": 1.54, "electronic_permittivity": 2.37, "refractive_index_at_589_nm": 1.55, "refractive_index_at_589_nm_by_polarisation": {"at 47° from c": 1.53, "at 36° from a": 1.55, "along b": 1.57}, "birefringence_at_long_wavelengths": 0.038, "birefringence_at_589_nm": 0.042, "abbe_number": 79, "onset_of_direct_absorption_at_1_per_μm_eV": 4.68, "onset_above_band_gap_eV": 0.01, "onset_of_direct_absorption_at_10_per_μm_eV": 6.05, "direct_absorption_at_589_nm_per_μm": 0, "efficiency_of_an_ideal_solar_cell_0.5_μm_thick_by_direct_absorption_percent": 0.0}, "ground_state": {"method": "r²SCAN", "program": "dft", "energy_above_hull_meV_per_atom": 0, "magnetic_order": "ferromagnetic", "kind_of_order_is_decided_in_this_method": false}, "notes_on_the_results": {"notes": ["Every transition is moved up by 2.89 eV, which makes the least direct gap 4.68 eV, as in HSE06. That is also its band gap, to within 0.02 eV.", "The transition across r²SCAN's least direct gap, at Γ, is forbidden or nearly so: its Kane energy 2|p|²/m is under 0.01 eV. No transition at that point up to 3.0 eV higher has a mean Kane energy of 1 eV.", "Some polarisation reaches 1 per μm at 4.68 eV, and each has done so by 5.30 eV. But they don't all reach it at once until 6.57 eV.", "Up to 12 eV, the mean ε₂, smoothed, has a peak of 0.63 at 6.4 eV.", "The shift exceeds the gap that it corrects, so the strength of the absorption near the edge is uncertain. Where that absorption is strong, the index is uncertain too, even at long wavelengths. In a magnet one shift for all transitions is crude, and those within an ion's own shell, which colour many such crystals, are missing.", "The remaining notes are on the crystal's structure and ground state.", "The magnetic order is undecided, since the lowest states are too close to rank with confidence.", "Without a U, the gap in r²SCAN of a compound with moments on an open d shell can be several times too narrow."]}, "run_times": {"this_property": ["HSE06 single point with band energies (38 atoms, 18 k-points, bands at 5 k-points, spin-polarised): 3.5 min on 16 vCPUs (AMD EPYC).", "r²SCAN single point with independent-particle optics, 2 runs (38 atoms, 75 k-points, spin-polarised): 2.4 min (1 k-point for the optics, 54 empty bands) and 20 min (112 empty bands) on 16 vCPUs (AMD EPYC).", "Together these used 6.9 vCPU-hours."]}}